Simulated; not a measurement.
{"material": "amorphous SiO₂/largely crystalline HfO₂ with an oxide layer of 50% La and 50% Mo", "family": "dipole layers between amorphous silica and largely crystalline hafnia", "design": {"dopant": "La", "codopant": "Mo", "share": 50}, "added_cations_1e14_per_cm2": {"La": 3.63, "Mo": 3.63}, "method": "Learned potentials made this structure. NEP89 quenched the two films, and PET-MAD relaxed them, and then, with every mass set to 25 u, melted the middle of the stack at 5000 K, held it at 3200 K for 4.5 ps, cooled it to 1400 K in 9 ps and then to 100 K, and relaxed it. r²SCAN at 500 eV (PAW, Γ point, dipole correction) then relaxed it for up to 12 steps, towards 0.12 eV/Å. Atoms tagged 0 stayed where the potentials put them, and those tagged 2 moved as one body. The undoped stacks' and crystalline oxides' values were calculated beforehand in the DFT code, with the same PAW files. A threshold shift is the vacuum step of a blank, which is the same stack with a layer of HfO₂, less this stack's.", "check_against_measurements": "This method missed its check: for six elements, differences between mean shifts were 0.32 V off, where 0.25 was allowed and predicting no change gives 0.44. That supports a large change's direction, and not its size. The other quantities are unchecked. No measured shift was compared for Mo.", "limits": "There is no silicon channel, gate metal or fixed charge, and the layer was put at the interface by hand. The potentials have no explicit long-range electrostatics. PET-MAD's energies favour large dipoles more than r²SCAN's do, so it probably exaggerates differences between layers. The slab's free faces can set its gap. The melt's height is fixed by an assumed volume for each oxide, which the added thickness mostly repeats.", "note": "This is one small glass. Its step scatters from glass to glass by 0.6 to 1.2 V, depending on the layer, so only the mean of many is a prediction. A state's shares are as the DFT code divides it among the atoms, and another division would give other shares.", "zero_of_the_shifts": "The blank only adds HfO₂ to HfO₂, which should shift nothing, yet its vacuum step lies 0.26 ± 0.05 V from that of the stack with no layer, for an unknown cause. So the zero of these shifts is unsure by about that much, and those from the blank were mostly more negative than the measured ones.", "threshold_shift_of_all_cells_V": {"mean": -0.446, "standard_error": 0.066, "cells": 127, "mean_from_the_stack_with_no_layer": -0.179}, "r2SCAN": {"vacuum_step_hafnia_less_silica_eV": -0.479, "slab_gap_eV": 2.56, "highest_filled_state_shares": {"O": 0.95, "Si": 0.0, "Hf": 0.05, "Mo": 0.0, "La": 0.0}, "lowest_empty_state_shares": {"O": 0.41, "Si": 0.01, "Hf": 0.01, "Mo": 0.55, "La": 0.02}, "threshold_shift_V": -1.181, "largest_force_left_eV_per_angstrom": 0.22, "dopants": {"La": {"effective_coordination_number": 5.16, "oxygen_bond_angstrom": 2.414, "share_of_its_oxygens_on_Si": 0.17, "share_of_its_oxygens_on_Hf": 0.48}, "Mo": {"effective_coordination_number": 3.92, "oxygen_bond_angstrom": 1.766, "share_of_its_oxygens_on_Si": 0.12, "share_of_its_oxygens_on_Hf": 0.38}}, "Si_O_Si_bridges": 45, "oxygens_on_one_Si": 6, "O_O_bonds": 0}, "structure_from_the_learned_potentials": {"cell_angstrom": [10.5, 10.5, 30.0], "elements": "O O O O O O Si O O O O Si O Si O O O O O O Si Si O O O Si O O Si Si O O Si O O O Si Si O O O Si O Si O Si O O O O O Si Si Si O O Si Si O Si O Si O Si O O O Si O O O Si O Hf Hf O O Hf O Hf Hf O O Hf O O Hf O O O O O Hf Hf Hf O O O O O O Hf O Hf O O O Hf O Hf O Hf Hf Hf O O Hf O O O O O O Hf O O O O O O O O Hf O O O Hf Hf O O Hf Hf O O Mo O O O La Mo O O La O O O O O La O O La O Mo O O Mo O O O", "tags": "01110010100100101010101110010100001011001011010001100111001001001101110112221122112222222111111122212222122211122111112121111222112112212122211111111111111111111111111111", "positions_angstrom": [[5.513, 0.102, 5.491], [9.57, 0.574, 9.698], [10.44, 6.36, 11.988], [6.193, 6.797, 10.256], [1.048, 9.253, 6.254], [4.401, 6.578, 8.379], [4.331, 3.639, 9.574], [0.268, 1.223, 5.449], [0.052, 0.693, 12.199], [9.171, 1.807, 7.436], [7.974, 6.078, 5.321], [5.497, 1.214, 11.166], [6.774, 4.021, 6.3], [9.333, 6.546, 8.063], [7.119, 8.402, 14.705], [2.059, 8.61, 8.568], [10.022, 8.785, 10.87], [5.366, 3.629, 8.381], [9.319, 6.591, 9.665], [2.837, 3.448, 8.941], [5.176, 7.619, 9.289], [8.251, 4.642, 6.1], [4.502, 4.866, 10.62], [8.064, 7.464, 11.964], [1.087, 7.854, 15.082], [6.03, 10.327, 8.505], [4.247, 4.987, 6.337], [6.305, 0.243, 10.079], [10.263, 1.562, 8.588], [2.514, 8.509, 10.123], [8.074, 7.434, 7.508], [4.642, 2.486, 6.082], [9.298, 1.867, 5.816], [9.106, 3.44, 5.378], [2.485, 0.794, 13.465], [2.879, 0.58, 5.99], [9.238, 1.097, 13.136], [1.44, 5.95, 11.581], [4.71, 0.629, 7.964], [7.489, 8.835, 5.394], [1.309, 4.501, 14.956], [4.408, 0.924, 6.374], [1.965, 7.058, 10.553], [2.674, 0.582, 11.91], [7.22, 0.104, 7.451], [5.76, 5.591, 11.371], [5.75, 8.758, 8.268], [9.016, 5.047, 7.489], [2.831, 7.26, 6.434], [2.223, 1.866, 10.987], [2.127, 9.756, 11.075], [1.318, 0.357, 6.37], [1.547, 7.996, 7.16], [1.702, 3.122, 10.112], [2.422, 6.066, 12.886], [1.517, 4.438, 11.038], [7.268, 7.373, 6.075], [4.265, 6.544, 6.757], [6.364, 5.097, 16.711], [5.257, 3.793, 6.769], [1.049, 0.831, 7.907], [7.282, 3.24, 12.699], [5.643, 7.14, 6.115], [7.098, 10.354, 5.839], [4.748, 2.341, 10.385], [4.158, 8.408, 10.283], [0.276, 7.023, 7.443], [9.65, 10.324, 11.126], [5.368, 6.409, 12.677], [0.295, 2.868, 9.366], [8.124, 0.929, 5.177], [9.402, 7.288, 11.139], [1.951, 9.923, 21.072], [0.363, 1.806, 24.392], [0.364, 7.061, 24.39], [5.616, 2.959, 24.814], [3.751, 9.155, 15.035], [7.467, 0.837, 20.583], [9.117, 8.21, 24.815], [9.114, 9.646, 23.286], [0.336, 6.018, 20.675], [3.69, 3.548, 13.783], [2.109, 8.208, 24.816], [7.363, 7.062, 24.395], [7.363, 0.557, 22.806], [3.863, 0.556, 22.803], [2.114, 4.395, 23.293], [5.614, 8.21, 24.823], [9.114, 5.768, 24.764], [5.671, 4.707, 21.249], [7.462, 7.204, 19.009], [2.199, 7.11, 20.58], [5.589, 8.164, 19.193], [4.286, 4.711, 17.492], [8.94, 8.565, 19.536], [4.458, 6.498, 18.714], [7.367, 3.283, 22.999], [3.864, 5.808, 22.808], [0.367, 5.799, 22.811], [0.185, 7.377, 18.957], [0.365, 3.274, 23.001], [3.863, 7.059, 24.395], [5.611, 0.519, 24.76], [2.113, 9.644, 23.285], [5.546, 1.188, 20.743], [0.364, 8.523, 22.992], [2.116, 5.766, 24.765], [5.615, 4.399, 23.289], [3.917, 9.401, 19.502], [3.637, 0.775, 20.468], [3.996, 4.072, 19.387], [5.613, 9.647, 23.291], [9.117, 4.397, 23.292], [7.34, 5.862, 20.656], [9.153, 2.052, 21.07], [9.139, 9.94, 21.114], [2.058, 3.293, 19.357], [7.064, 9.59, 19.67], [2.112, 2.956, 24.821], [1.623, 0.085, 16.18], [3.864, 3.282, 23.004], [2.063, 4.656, 21.052], [9.116, 7.2, 20.972], [4.012, 5.713, 20.648], [0.301, 2.149, 18.931], [9.113, 0.516, 24.759], [3.865, 8.53, 23.006], [0.363, 0.55, 22.807], [0.16, 4.711, 19.096], [8.874, 5.805, 15.724], [7.363, 5.809, 22.811], [3.096, 1.618, 18.788], [1.92, 8.675, 19.431], [9.114, 2.958, 24.818], [5.612, 5.768, 24.763], [9.278, 0.908, 14.703], [7.364, 1.813, 24.388], [0.302, 0.848, 20.684], [7.363, 8.53, 23.004], [2.112, 0.514, 24.757], [3.863, 1.809, 24.389], [9.055, 3.37, 19.495], [9.161, 4.683, 21.177], [2.26, 4.535, 17.596], [2.846, 4.973, 14.303], [0.207, 9.93, 19.074], [6.323, 1.938, 12.376], [7.121, 3.793, 14.248], [0.652, 5.98, 17.012], [7.76, 4.488, 15.879], [8.772, 2.611, 12.656], [3.654, 5.813, 15.642], [6.24, 8.496, 12.518], [8.152, 1.564, 18.808], [6.295, 0.432, 15.617], [8.463, 9.44, 17.134], [5.688, 8.647, 17.123], [6.913, 4.442, 11.663], [3.917, 1.403, 15.188], [7.475, 4.473, 19.246], [4.376, 0.278, 11.86], [9.792, 0.972, 17.052], [8.326, 10.485, 12.169], [6.935, 9.386, 16.142], [2.352, 8.093, 17.45], [5.577, 7.215, 20.934], [2.219, 8.943, 15.842], [8.728, 3.355, 16.839], [4.466, 3.068, 16.46], [1.985, 1.987, 21.012]]}, "structure_after_r2SCAN": {"cell_angstrom": [10.5, 10.5, 30.0], "elements": "O O O O O O Si O O O O Si O Si O O O O O O Si Si O O O Si O O Si Si O O Si O O O Si Si O O O Si O Si O Si O O O O O Si Si Si O O Si Si O Si O Si O Si O O O Si O O O Si O Hf Hf O O Hf O Hf Hf O O Hf O O Hf O O O O O Hf Hf Hf O O O O O O Hf O Hf O O O Hf O Hf O Hf Hf Hf O O Hf O O O O O O Hf O O O O O O O O Hf O O O Hf Hf O O Hf Hf O O Mo O O O La Mo O O La O O O O O La O O La O Mo O O Mo O O O", "tags": "01110010100100101010101110010100001011001011010001100111001001001101110112221122112222222111111122212222122211122111112121111222112112212122211111111111111111111111111111", "positions_angstrom": [[5.513, 0.102, 5.491], [9.574, 0.56, 9.671], [10.458, 6.358, 11.96], [6.214, 6.781, 10.199], [1.048, 9.253, 6.254], [4.401, 6.578, 8.379], [4.323, 3.643, 9.567], [0.268, 1.223, 5.449], [-0.059, 0.651, 12.221], [9.171, 1.807, 7.436], [7.974, 6.078, 5.321], [5.431, 1.194, 11.137], [6.774, 4.021, 6.3], [9.333, 6.546, 8.063], [6.69, 8.173, 14.628], [2.059, 8.61, 8.568], [10.01, 8.762, 10.817], [5.366, 3.629, 8.381], [9.317, 6.557, 9.656], [2.837, 3.448, 8.941], [5.18, 7.618, 9.278], [8.251, 4.642, 6.1], [4.489, 4.872, 10.599], [8.067, 7.444, 11.936], [0.608, 7.462, 14.819], [6.03, 10.327, 8.505], [4.247, 4.987, 6.337], [6.27, 0.23, 10.07], [10.263, 1.562, 8.588], [2.514, 8.489, 10.121], [8.074, 7.434, 7.508], [4.642, 2.486, 6.082], [9.298, 1.867, 5.816], [9.106, 3.44, 5.378], [2.418, 0.622, 13.487], [2.879, 0.58, 5.99], [9.056, 1.049, 13.052], [1.446, 5.921, 11.546], [4.71, 0.629, 7.964], [7.489, 8.835, 5.394], [0.666, 4.44, 14.636], [4.408, 0.924, 6.374], [1.995, 7.023, 10.524], [2.638, 0.529, 11.932], [7.22, 0.104, 7.451], [5.757, 5.598, 11.332], [5.75, 8.758, 8.268], [9.016, 5.047, 7.489], [2.831, 7.26, 6.434], [2.178, 1.83, 11.014], [2.086, 9.718, 11.068], [1.318, 0.357, 6.37], [1.547, 7.996, 7.16], [1.703, 3.09, 10.11], [2.428, 5.938, 12.847], [1.49, 4.409, 11.012], [7.268, 7.373, 6.075], [4.265, 6.544, 6.757], [5.787, 4.964, 16.567], [5.257, 3.793, 6.769], [1.049, 0.831, 7.907], [7.189, 3.212, 12.649], [5.643, 7.14, 6.115], [7.098, 10.354, 5.839], [4.697, 2.326, 10.359], [4.161, 8.401, 10.274], [0.276, 7.023, 7.443], [9.615, 10.29, 11.087], [5.356, 6.445, 12.601], [0.295, 2.862, 9.355], [8.124, 0.929, 5.177], [9.405, 7.266, 11.125], [1.271, 9.51, 20.877], [-0.34, 1.372, 24.18], [-0.339, 6.627, 24.178], [4.913, 2.525, 24.602], [3.181, 8.921, 15.126], [6.768, 0.436, 20.376], [8.414, 7.776, 24.603], [8.411, 9.212, 23.074], [-0.358, 5.592, 20.479], [3.149, 3.274, 13.981], [1.405, 7.774, 24.604], [6.66, 6.628, 24.183], [6.66, 0.122, 22.594], [3.16, 0.122, 22.592], [1.411, 3.961, 23.082], [4.911, 7.776, 24.611], [8.411, 5.334, 24.552], [4.976, 4.286, 21.038], [6.745, 6.786, 18.867], [1.504, 6.683, 20.4], [4.884, 7.752, 19.06], [3.752, 4.309, 17.395], [8.244, 8.14, 19.351], [3.764, 6.071, 18.578], [6.664, 2.849, 22.787], [3.16, 5.374, 22.596], [-0.336, 5.365, 22.599], [-0.505, 6.958, 18.796], [-0.338, 2.839, 22.789], [3.16, 6.624, 24.183], [4.908, 0.084, 24.548], [1.409, 9.209, 23.073], [4.84, 0.794, 20.519], [-0.34, 8.089, 22.78], [1.413, 5.332, 24.553], [4.912, 3.965, 23.077], [3.213, 8.993, 19.275], [2.958, 0.358, 20.205], [3.287, 3.646, 19.233], [4.91, 9.213, 23.079], [8.414, 3.963, 23.081], [6.645, 5.44, 20.467], [8.462, 1.646, 20.839], [8.431, 9.532, 20.901], [1.368, 2.881, 19.12], [6.336, 9.185, 19.489], [1.408, 2.521, 24.61], [0.887, -0.332, 16.081], [3.161, 2.847, 22.792], [1.354, 4.223, 20.853], [8.423, 6.776, 20.792], [3.3, 5.288, 20.487], [-0.382, 1.725, 18.725], [8.409, 0.082, 24.547], [3.161, 8.096, 22.794], [-0.34, 0.115, 22.595], [-0.417, 4.286, 18.865], [8.376, 5.649, 15.832], [6.659, 5.375, 22.599], [2.46, 1.176, 18.449], [1.208, 8.251, 19.269], [8.411, 2.524, 24.607], [4.909, 5.334, 24.551], [8.895, 0.781, 14.592], [6.661, 1.378, 24.176], [-0.398, 0.43, 20.489], [6.66, 8.096, 22.792], [1.409, 0.08, 24.545], [3.16, 1.374, 24.178], [8.37, 2.975, 19.244], [8.482, 4.258, 20.932], [1.718, 3.846, 17.245], [2.343, 4.761, 14.273], [-0.47, 9.52, 18.901], [6.268, 1.901, 12.321], [6.885, 3.717, 14.179], [0.158, 5.562, 16.833], [7.251, 4.327, 15.899], [8.682, 2.597, 12.611], [3.023, 5.54, 15.719], [6.222, 8.518, 12.404], [7.444, 1.163, 18.603], [5.696, 0.034, 15.809], [7.852, 8.97, 17.136], [5.05, 8.037, 16.963], [6.882, 4.427, 11.616], [3.231, 1.088, 15.663], [6.76, 4.056, 19.039], [4.319, 0.247, 11.807], [9.115, 0.564, 16.922], [8.222, 10.447, 12.022], [6.313, 8.938, 16.156], [1.641, 7.648, 17.306], [4.861, 6.813, 20.786], [1.594, 8.569, 15.73], [8.178, 3.122, 16.837], [4.362, 2.715, 16.49], [1.333, 1.552, 20.728]]}, "run_times": ["melt and quench of 2 cells with the learned potential PET-MAD, 64 runs (170 atoms): 2,538 to 6,444 s each on 4 vCPUs (AMD EPYC, Intel Xeon).", "r²SCAN relaxation, 128 runs (170 atoms): 143 to 1,009 s each on 16 vCPUs (AMD EPYC, Intel Xeon).", "HSE06 single point, 4 runs (170 atoms): 505 to 1,265 s each on 16 vCPUs (AMD EPYC, Intel Xeon)."]}